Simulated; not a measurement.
{"formula": "Li2Rh2GeO6", "space_group": "C2/m", "property": "band gap", "method": {"name": "HSE06, without phonons or spin–orbit coupling, but for the values that name the coupling", "program": "dft", "known_error": "In our tests on 13 compounds of Ru, Rh or Os without moments, to which it gave under 2.3 eV, HSE06's gap was always wider than the measured one, by 0.35 eV on average."}, "notes": ["If this gap lies between the filled and the empty d levels of Rh, excitations within that shell can absorb light far below it.", "HSE06's band edges were sought on its k-mesh, at points where the ground state's bands lie at or near their edges, and where its own levels pointed to a narrower gap. So a place that symmetry doesn't fix is usually taken from those bands, and is only rough.", "Coordinates of k are in the reciprocal axes of the conventional cell."], "structure": {"cell": {"a": 5.178, "b": 8.931, "c": 5.096, "beta": 110.12}, "sites": [["Li", "4g", 0, 0.1715, 0], ["Rh", "4h", 0, 0.3348, 0.5], ["Ge", "2c", 0, 0, 0.5], ["O", "4i", 0.2305, 0, 0.2834], ["O", "8j", 0.2301, 0.163, 0.7151]], "relaxed_in": "r²SCAN", "starting_structure": "a calculated one from the Alexandria database"}, "values": {"band_gap_eV": 3.72, "gap_type": "indirect", "valence_top_at": "zone-boundary point k = (0, 1, 0.5)", "conduction_bottom_at": "near k = (0.45, 0, −0.38)", "least_direct_gap_eV": 3.86, "least_direct_gap_at": "zone-boundary point k = (0, 1, 0.5)", "band_gap_with_spin_orbit_eV": 3.73}, "ground_state": {"method": "r²SCAN", "program": "dft", "energy_above_hull_meV_per_atom": 48, "band_gap_eV": 2.11, "magnetic_order": "none"}, "notes_on_the_results": {"notes": ["The gap with spin–orbit coupling is HSE06's, plus the 0.01 eV that the coupling adds to the gap in r²SCAN on this structure."]}, "run_times": {"this_property": ["HSE06 single point with band energies (11 atoms, 100 k-points, bands at 8 k-points): 20 s on 16 vCPUs (Intel Xeon).", "r²SCAN+SOC single point with band energies (11 atoms, 100 k-points, with a search for the band edges over many further k-points): 7 s on 16 vCPUs (Intel Xeon).", "Together these used 7.2 vCPU-minutes.", "Of these, the runs added for a study of the band edges with spin–orbit coupling (methods run: r²SCAN+SOC) used 1.9 vCPU-minutes.", "A calculation may also rest on runs that weren't added for it."]}}